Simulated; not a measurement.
{"formula": "Rb4KCd3F12", "space_group": "Im-3m", "property": "plasma frequency and Fermi velocity", "method": {"name": "r²SCAN", "program": "The DFT code and BoltzTraP2 26.3.1", "known_error": "In our tests on 28 metals, its plasma frequencies missed the measured ones by 13% in the median and were mostly too high, most of all in the magnets Fe and FeSn, at 1.7 and 2.6 times the measured."}, "notes": ["BoltzTraP2 interpolated the bands from 72 irreducible k-points. The sums over the Fermi surface are at 300 K, without spin–orbit coupling. The plasma frequency is Drude's, unscreened. All electrons are taken to have one mean free path λ, which isn't calculated. Correlations that make electrons heavier are left out.", "These are the figures of the magnetic order that is given, and can change much with that order.", "The remaining notes are on the crystal's structure and ground state.", "Without a U, r²SCAN can turn an insulating oxide or halide with moments into a metal.", "r²SCAN can give a metal moments that are too large, or that the real one lacks, and can choose the wrong order."], "caution": "The crystal's structure or ground state is in some doubt; see the notes after the results.", "structure": {"cell": {"a": 8.975}, "sites": [["Rb", "8c", 0.25, 0.25, 0.25], ["K", "2a", 0, 0, 0], ["Cd", "6b", 0, 0.5, 0.5], ["F", "12d", 0.25, 0, 0.5], ["F", "12e", 0.2692, 0, 0]], "relaxed_in": "r²SCAN", "starting_structure": "a calculated one from the Alexandria database"}, "values": {"plasma_frequency_eV": 0.76, "rms_fermi_velocity_1e5_m_per_s": 1.16, "resistivity_times_mean_free_path_1e-16_ohm_m2": 110, "spin_polarisation_of_current_percent": -100}, "ground_state": {"method": "r²SCAN", "program": "dft", "energy_above_hull_meV_per_atom": 16, "magnetic_order": "ferromagnetic", "kind_of_order_is_decided_in_this_method": false}, "notes_on_the_results": {"notes": ["The mean plasma frequency is 0.02 eV for the majority spin and 0.76 eV for the minority spin, which add in squares. In these sums the two spins have 0.00 and 0.30 states per eV and atom. With one relaxation time, the current's spin polarisation is 100%, in favour of the minority spin.", "The remaining notes are on the crystal's structure and ground state.", "The ground state's Fermi level lies about 0.2 eV below a gap of about 4.8 eV, with 1 hole between them for every 20 atoms. A functional without exact exchange, or a high symmetry, can spread out a carrier that the real crystal traps."]}, "run_times": {"this_property": ["r²SCAN single point with band energies, 5 runs (20 atoms, 7×7×7 k-mesh, spin-polarised): from 23 s (bands at 16 k-points) to 2.2 min (bands at 320 k-points) on 16 vCPUs (Intel Xeon), summing to 5.0 min.", "BoltzTraP2, band interpolation and Boltzmann transport, 3 runs (20 atoms, 6 bands): from 2 s (16 irreducible k-points) to 3 s (35 irreducible k-points) on 4 vCPUs (AMD EPYC), summing to 7 s.", "Together these used 81 vCPU-minutes."]}}